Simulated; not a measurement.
{"formula": "C6H4ClN3O4", "space_group": "P2_1", "property": "spin–orbit splittings at the band edges", "method": {"name": "r²SCAN with spin–orbit coupling", "program": "dft", "known_error": "In our tests on 11 semiconductors with no atom heavier than tellurium, r²SCAN's split-off energies were typically 5% under the measured ones (in Carrier and Wei, arXiv:cond-mat/0403409), while its gaps are usually too narrow, and its spin splittings have had only one test against measurement (Sakano et al., arXiv:1205.3005)."}, "notes": ["The bands, and so the gap, were made self-consistent with spin–orbit coupling, with no atom moved.", "Coordinates of k are in the reciprocal axes of the conventional cell.", "The remaining notes are on the crystal's structure and ground state.", "In a crystal of molecules, the gap in r²SCAN+rVV10 was typically 35 to 45% narrower than by G₀W₀ in our tests."], "caution": "The crystal's structure or ground state is in some doubt; see the notes after the results.", "values": {"r²SCAN_gap_without_the_coupling_eV": 2.21, "r²SCAN_gap_with_the_coupling_eV": 2.21, "valence_top_at": "near k = (0.5, 0.31, 0)", "conduction_bottom_at": "near k = (0, 0.37, 0.01)", "valence_spin_splitting_meV": 1, "conduction_spin_splitting_meV": 0}, "structure": {"cell": {"a": 8.058, "b": 3.587, "c": 13.281, "beta": 86.66}, "sites": [["C", "2a", 0.0263, -0.0463, 0.2806], ["C", "2a", 0.0575, 1, 0.1783], ["C", "2a", 0.1457, 0.0384, 0.3499], ["C", "2a", 0.2104, 0.1403, 0.1431], ["C", "2a", 0.2946, 0.185, 0.3147], ["C", "2a", 0.3352, 0.2507, 0.2096], ["H", "2a", 0.0341, 0.423, 0.8743], ["H", "2a", 0.1193, -0.0056, 0.4298], ["H", "2a", 0.4362, 0.9637, 0.7674], ["H", "2a", 0.4911, 0.9582, 0.8925], ["O", "2a", 0.1454, 0.9945, 0.9817], ["O", "2a", 0.1478, 0.1943, 0.5954], ["O", "2a", 0.2417, 0.279, 0.7437], ["O", "2a", 0.3621, 0.3379, 0.0006], ["N", "2a", 0.1314, 0.3001, 0.6834], ["N", "2a", 0.2401, 0.159, 0.0353], ["N", "2a", 0.4801, 0.4017, 0.1809], ["Cl", "2a", 0.4412, 0.3054, 0.398]], "relaxed_in": "r²SCAN+rVV10", "starting_structure": "a measured one from the Crystallography Open Database"}, "ground_state": {"method": "r²SCAN+rVV10", "program": "dft", "energy_above_hull_meV_per_atom": 546, "magnetic_order": "none"}, "notes_on_the_results": {"notes": ["Without the coupling, neither edge is a threefold level that lies clear of the other bands, so no split-off energy is given.", "Spins at the valence edge: the band's two branches lie within 1 meV of each other. The edge is a valley away from the k-points at which time reversal makes them meet, so it has no linear coefficient.", "Spins at the conduction edge: the band's two branches lie within 1 meV of each other. The edge is a valley away from the k-points at which time reversal makes them meet, so it has no linear coefficient.", "The remaining notes are on the crystal's structure and ground state.", "The crystal's relaxation moved far from the starting structure."]}, "run_times": {"this_property": ["r²SCAN single point, 2 runs (36 atoms): 11 s (30 k-points) and 49 s (120 k-points) on 4 vCPUs.", "r²SCAN single point with band energies (36 atoms, 30 k-points, bands at 67 k-points): 17 s on 16 vCPUs (AMD EPYC).", "r²SCAN single point with band energies, 2 runs (36 atoms, 30 k-points): 25 s (bands at 30 k-points) and 55 s (bands at 51 k-points) on 4 vCPUs (Intel Xeon 6975P-C).", "r²SCAN+SOC single point with band energies (36 atoms, 30 k-points, with a search for the band edges over many further k-points): 1.8 min on 16 vCPUs (AMD EPYC).", "Together these used 42 vCPU-minutes."]}}